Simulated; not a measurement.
{"formula": "AlO(OH)", "space_group": "Pnma", "property": "a first look at the mean thermal expansion and, from orthorhombic up, each axis's", "method": {"name": "quasi-harmonic phonons in a learned potential, starting from the crystal as relaxed in r²SCAN", "program": "the learned potential PET-OMat", "settings": {"potential": "PET-OMat"}, "run_in": "PET-OMat", "by_quantity": ["bulk modulus: PET-OMat, Reuss's bound at 300 K, on a structure that the potential relaxed and DFT didn't", "Grüneisen parameter: PET-OMat, quasi-harmonic to first order, on a structure that the potential relaxed and DFT didn't, at 300 K", "heat capacity: PET-OMat, quasi-harmonic to first order, at constant pressure, on a structure that the potential relaxed and DFT didn't, at 300 K", "linear thermal expansion: PET-OMat, quasi-harmonic to first order, on a structure that the potential relaxed and DFT didn't, at 300 K; a mean over directions", "mean linear thermal expansion: PET-OMat, quasi-harmonic to first order, on a structure that the potential relaxed and DFT didn't; a mean over directions"], "in_general": "The potential, not DFT, relaxes the crystal, whose phonons are calculated with it pulled and pushed. Grüneisen's relation gives the expansion, at the volume of 0 K. A potential's phonons can change erratically with strain. Which axis expands most is often wrong. The potential gives the forces and stresses. Our own scripts relax the crystal and take its compliance and force constants by finite differences, phonopy interpolates those, and the scripts sum over the modes.", "caveats": ["The phonons are on a dense mesh, with the crystal pulled and pushed a little. The axes are those of its cell in Pnma, with a = 9.51, b = 2.87 and c = 4.45 Å. The values along them are very unsure: the length of our pulls alone can part two equivalent directions by 10 × 10⁻⁶/K, as it did when hcp Zr was treated as orthorhombic. It leaves out electrons, spins, defects, melting and other changes of phase, and any anharmonicity beyond the modes' shift with strain.", "This first-order formula was chosen here over the full quasi-harmonic one because it matched measured expansions better, and this crystal may have been among those compared."]}, "structure": {"cell": {"a": 9.417, "b": 2.843, "c": 4.398}, "sites": [["Al", "4c", 0.1443, 0.25, 0.0466], ["O", "4c", 0.3014, 0.25, 0.7901], ["O", "4c", 0.4462, 0.25, 0.3035], ["H", "4c", 0.4114, 0.25, 0.0899]], "relaxed_in": "r²SCAN", "starting_structure": "a measured one from the Crystallography Open Database"}, "values": {"mean_linear_thermal_expansion_at_300_K_by_a_learned_potential_in_10⁻⁶/K": 8.5, "mean_linear_thermal_expansion_from_300_to_1000_K_by_a_learned_potential_in_10⁻⁶/K": 11.7, "mean_Grüneisen_parameter_at_300_K_by_a_learned_potential": 1.17, "thermal_pressure_coefficient_at_300_K_by_a_learned_potential_in_MPa/K": 3.46, "Reuss_bulk_modulus_at_300_K_by_a_learned_potential_in_GPa": "133.0 (and 139.2 at 0 K without vibrations)", "heat_capacity_at_constant_pressure_at_300_K_by_a_learned_potential_in_J/(K·mol_of_atoms)": 13.7, "thermal_expansion_along_a_at_300_K_by_a_learned_potential_in_10⁻⁶/K": 8.4, "thermal_expansion_along_b_at_300_K_by_a_learned_potential_in_10⁻⁶/K": 8.5, "thermal_expansion_along_c_at_300_K_by_a_learned_potential_in_10⁻⁶/K": 8.6}, "notes_on_the_results": {"notes": ["Thermal expansion, quasi-harmonic to first order, in the learned potential PET-OMat, which learned PBE. The potential itself relaxed the crystal, to 7.59 Å³ per atom, and every value here is for that structure, which DFT didn't relax. The phonons are on a dense mesh, with the crystal pulled and pushed a little. The axes are those of its cell in Pnma, with a = 9.51, b = 2.87 and c = 4.45 Å. The values along them are very unsure: the length of our pulls alone can part two equivalent directions by 10 × 10⁻⁶/K, as it did when hcp Zr was treated as orthorhombic. It leaves out electrons, spins, defects, melting and other changes of phase, and any anharmonicity beyond the modes' shift with strain.", "At 300 K the mean linear coefficient is 8.5 × 10⁻⁶/K: 8.4 along a, 8.5 along b and 8.6 along c. The mean coefficient is 1.7 at 100 K, 5.8 at 200 K, 10.2 at 400 K, 11.2 at 500 K, 12.3 at 700 K, 12.8 at 1000 K and 12.8 at 1300 K, and averages 11.7 from 300 to 1000 K. The modes and the stiffness are kept as at 0 K, so a real crystal's coefficient usually rises further when hot.", "At 300 K the coefficient is the mean Grüneisen parameter, 1.17, times the heat capacity, 2.96 J/(K cm³), over three times the bulk modulus, 135.4 GPa by Reuss's bound, all at the volume that zero-point motion gives at 0 K. The first two multiply to the thermal pressure coefficient, by which the pressure rises at fixed volume: 3.46 MPa/K.", "The lowest third of the modes, at 303 cm⁻¹ on average and with 57% of their kinetic energy on O, have a Grüneisen parameter of 1.23, and add 4.6 × 10⁻⁶/K to the mean coefficient. For the middle third (516 cm⁻¹, 69% on O) those are 1.14 and 3.1, and for the highest (1466 cm⁻¹, 70% on H) 0.99 and 0.8.", "If the cell were held, the thermal pressure would grow by 3.72 along a, 4.05 along b and 2.95 along c, in MPa/K. The compliances that turn that into strain, at the volume of 0 K, are S₁₁ = 3.79, S₂₂ = 3.13, S₃₃ = 4.56, S₁₂ = −0.79, S₁₃ = −0.85 and S₂₃ = −0.41 per TPa.", "Zero-point motion changes the static crystal's volume by +0.62%, and warming to 300 K by a further +0.35%. That takes the bulk modulus from the static crystal's 139.2 GPa to 133.0. The heat capacity at 300 K is 13.6 J/(K·mol of atoms) at constant volume, and 13.7 at constant pressure."]}, "run_times": {"this_calculation": ["The learned potential PET-OMat, relaxation (16 atoms): 13 s on 4 vCPUs (AMD EPYC).", "The learned potential PET-OMat, relaxation, and quasi-harmonic phonons in supercells (16-atom unit cell): 6.6 min on 4 vCPUs (AMD EPYC).", "Together these used 27 vCPU-minutes."]}}